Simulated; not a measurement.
{"formula": "Hf15SiO32", "space_group": "P1", "property": "orbital make-up of the electronic states", "method": {"name": "r²SCAN, with Löwdin's projections of the states", "program": "our DFT code", "known_error": "In our tests on 61 crystals, our DFT code and VASP agreed within 0.05 eV on a centre and 1 point on a share nine times in ten, but another choice of orbitals often changes a share by 10 to 60% of itself, and typically moves a centre by 0.1 eV, or by 0.3 for an early metal's d and 0.7 for a metal's p."}, "notes": ["Our DFT code projects the states on free atoms' orbitals, made orthogonal by Löwdin's method, and our own script averages over energy, so counts and shares are approximate.", "A shell's centre is the mean energy of the middle 80% of its filled states, over all its element's atoms, and its marks are the means around their 10% and 90% points. Its count includes its share of the bonds, so a formally empty shell has one too.", "What a shell has below the lowest energy that is counted, as in the 2s bands of N, O and F, is left out, so its count can be short.", "Energies are from the valence-band top, and states are counted down to −12 eV. A shell may have gaps between its marks, so its centre is a mean and needn't be a level. Weight in a distant band can pull a mark far out, and the centre too.", "The shares of the highest filled and the lowest empty state are means over any states that are degenerate with them. Those within 0.3 eV can differ, since a flatter band nearby can outweigh that state.", "The rest of the states lies in shells that aren't named, such as most elements' outer s, or in no orbital, as between the atoms. Most metals' empty p shells aren't projected on, so their neighbours' counts and shares take in part of that weight.", "These states are calculated without spin–orbit coupling, which would split Hf 5d.", "The remaining notes are on the crystal's structure and ground state.", "The gap in r²SCAN is typically 20 to 30% too narrow, by our tests."], "values": {"filled_shells": {"Hf 5d": {"electrons_per_atom": 1.7, "centre_eV": -3.46, "lower_mark_eV": -4.9, "upper_mark_eV": -1.4}, "Si 3p": {"electrons_per_atom": 0.9, "centre_eV": -4.52, "lower_mark_eV": -5.3, "upper_mark_eV": -2.5}, "O 2p": {"electrons_per_atom": 4.9, "centre_eV": -2.48, "lower_mark_eV": -4.7, "upper_mark_eV": -0.7}}, "shares_within_0.3_eV_of_the_valence_band_top_percent": {"O 2p": 95, "Hf 5d": 3, "the rest": 2}, "shares_within_0.3_eV_of_the_conduction_band_bottom_percent": {"Hf 5d": 83, "O 2p": 11, "the rest": 6}, "shares_of_the_highest_filled_state_percent": {"O 2p": 97, "Hf 5d": 2, "the rest": 1}, "shares_of_the_lowest_empty_state_percent": {"Hf 5d": 83, "O 2p": 10, "the rest": 7}}, "structure": {"cell": {"a": 7.356, "b": 7.421, "c": 10.188, "alpha": 84.07, "beta": 82.78, "gamma": 87.62}, "sites": [["Hf", "1a", 0, 0, 0], ["Hf", "1a", -0.0006, 0.0098, 0.5007], ["Hf", "1a", 0.1646, 0.2599, 0.2255], ["Hf", "1a", 0.2062, 0.7185, 0.2236], ["Hf", "1a", 0.2141, 0.7154, 0.7201], ["Hf", "1a", 0.4454, 0.0586, 0.5087], ["Hf", "1a", 0.4576, 0.0509, 0.9974], ["Hf", "1a", 0.4913, 0.5154, 0.4988], ["Hf", "1a", 0.5007, 0.5086, 0.0012], ["Hf", "1a", 0.6674, 0.7605, 0.7286], ["Hf", "1a", 0.6682, 0.7609, 0.2277], ["Hf", "1a", 0.7041, 0.2176, 0.229], ["Hf", "1a", 0.7268, 0.2248, 0.7305], ["Hf", "1a", 0.962, 0.5488, 0.5027], ["Hf", "1a", 0.962, 0.5395, 0.9955], ["Si", "1a", 0.1577, 0.2461, 0.7464], ["O", "1a", 0.0075, 0.2843, 0.609], ["O", "1a", 0.049, 0.8039, 0.3862], ["O", "1a", 0.0609, 0.7846, 0.8911], ["O", "1a", 0.1051, 0.4745, 0.3293], ["O", "1a", 0.1157, 0.4488, 0.814], ["O", "1a", 0.1955, 0.9807, 0.6357], ["O", "1a", 0.1987, 0.9925, 0.1304], ["O", "1a", 0.2229, 0.5163, 0.084], ["O", "1a", 0.2234, 0.5736, 0.5607], ["O", "1a", 0.2428, 0.1093, 0.3911], ["O", "1a", 0.2459, 0.1166, 0.8811], ["O", "1a", 0.3737, 0.2655, 0.6462], ["O", "1a", 0.4224, 0.6547, 0.3251], ["O", "1a", 0.4227, 0.6527, 0.8322], ["O", "1a", 0.4414, 0.2481, 0.1382], ["O", "1a", 0.4709, 0.7755, 0.0837], ["O", "1a", 0.4828, 0.7824, 0.5898], ["O", "1a", 0.5519, 0.2968, 0.3998], ["O", "1a", 0.5676, 0.2931, 0.8959], ["O", "1a", 0.6005, 0.975, 0.3344], ["O", "1a", 0.6185, 0.974, 0.8332], ["O", "1a", 0.6974, 0.4808, 0.6335], ["O", "1a", 0.7011, 0.4907, 0.1359], ["O", "1a", 0.7207, 0.0497, 0.5872], ["O", "1a", 0.7249, 0.0194, 0.0874], ["O", "1a", 0.7443, 0.613, 0.3932], ["O", "1a", 0.7503, 0.6016, 0.889], ["O", "1a", 0.9171, 0.167, 0.3364], ["O", "1a", 0.9313, 0.7555, 0.635], ["O", "1a", 0.9439, 0.152, 0.8278], ["O", "1a", 0.943, 0.7442, 0.133], ["O", "1a", 0.9701, 0.2688, 0.086]], "relaxed_in": "r²SCAN", "starting_structure": "a calculated one from the Open Quantum Materials Database"}, "ground_state": {"method": "r²SCAN", "program": "our DFT code", "energy_above_hull_meV_per_atom": 52, "magnetic_order": "none"}, "run_times": {"this_property": ["Our DFT code, r²SCAN single point with density of states (48 atoms, 48 k-points, 384-point k-mesh for the density of states): 22 min on 16 vCPUs (AMD EPYC)."]}}